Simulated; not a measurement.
{"film": "organosilicate glass (SiCOH) with one methyl group to each Si", "guest": "Bi", "charge": "0", "method": "Plane-wave PAW DFT in our DFT code, at Γ, in fixed periodic cells with one added atom of the guest. Many starts were proposed by a learned potential, and r²SCAN found every structure here, with a cutoff of 330 eV, coarse grids and a held total spin. Energies are single points at those structures, with a free spin and the program's search for lower electronic states, in r²SCAN, r²SCAN+rVV10 and PBEsol at 570 eV, and in HSE06 and DD-PBE0 at 510 eV. (The cutoffs are smooth, and the program's warnings quote their upper ends, 10% higher.) Another method may prefer another site, spin or path than r²SCAN's. DD-PBE0 is PBE0 with 1/ε∞ of exact exchange, here 0.47. A full shell with a wide gap was tested for a magnetic state only in r²SCAN. There is no spin–orbit coupling, and no thermal or zero-point term. A cell's highest filled and lowest empty Kohn–Sham levels are given where they lie at the guest, shifted for its images, which can put them outside the gap.", "cells": "The film is modelled by 5 periodic cells, with no surface, which were chosen from 12 for a low energy and a wide gap. Each was built from chosen groups, with no dangling bond, by Wooten, Winer and Weaire's bond switching on our own rough springs, at a chosen 1.3 g/cm³, so its chemistry is assumed, and a deposited film has more defects. The learned potential PET-MAD-S 1.6 then relaxed each, with or without a brief anneal, and kept whichever of 70 or more local disturbances lowered it, and r²SCAN+rVV10 relaxed it to zero stress. This record uses 3 of them.", "check_against_measurements": "This film and charge haven't been checked. In the method's main check, which it missed, singly charged ions' barriers in SiO₂ and As₂Se₃ were about a quarter too low. Six looser comparisons were from 56% too low to 31% too high, and four disputed or doubtful measurements were missed by factors of 2 to 9.", "known_errors": "Cells' barriers scatter by a median 21% of their mean. A missed chain leaves a barrier too high, and a missed site too low. Searched twice as hard from another seed, 11 barriers under 2.8 eV moved by a mean of 7% (37% at worst). Higher ones are usually too high: 11 moved by a mean of 12% (39% at worst), mostly downwards. The RPA, at r²SCAN's structures, differed from 113 full shells' barriers by a mean of 4%, and VASP's r²SCAN from 14 barriers by 1%. In cells four times as large, 9 barriers at charge +1 moved by a mean of 1.4%, and 3 other saddles weren't found again. Real films have rarer and deeper traps, and other defects, than a few small cells do.", "film_alone": {"atoms_in_a_cell": {"Si": 22, "C": 22, "O": 33, "H": 66}, "density_g_per_cm3": 1.5, "r²SCAN_permittivity_at_Γ_as_a_median_of_three_cells": {"static": 3.07, "optical": 2.14}, "gap_at_Γ_eV": {"r²SCAN": 6.06, "r²SCAN+rVV10": 5.91, "PBEsol": 5.47, "HSE06": 6.88, "DD-PBE0": 9.55}}, "definitions": "A cell's barrier is the highest top on the lowest chain of hops found that takes the guest from its lowest site to a site at least 10 Å away, and counts from the lowest site. The search, in r²SCAN, pulled the guest from the low sites in many directions, ran elastic bands between some of them, converged the saddles that mattered, and relaxed to both sides of each. The other methods were run only at the first site and r²SCAN's one or two highest tops, so they can miss their own highest. It's that atom's own barrier, with no field and no other defect. The charge is the whole cell's, and the barrier has no correction for its images. The film's strain energy is that of its atoms as they stand, with the guest taken away, over the untouched film. Its lasting change compares the last site with the first, each emptied and relaxed. Two of the film's atoms count as bonded up to 0.33 Å over their covalent radii's sum, unless both are Si, Ge, B or P and they share two or more N, O or C neighbours. A bond is listed as broken or made only if their distance also changes by over 0.5 Å, and a metal's contacts with metals, Si or Ge aren't listed.", "this_charge's_mean_energy_over_the_stablest_at_mid-gap_eV": {"r²SCAN": 0.0, "HSE06": 0.0}, "mean_barrier_eV": {"r²SCAN": 1.49, "r²SCAN+rVV10": 1.45, "PBEsol": 1.34, "HSE06": 1.56, "DD-PBE0": 1.55}, "methods_spread_percent_of_r²SCAN's": 15, "methods_agree_on_the_cells'_order": true, "rates": {"about": "log₁₀ of the rate a second of such a move, from each method's mean barrier, with an assumed prefactor of 10¹³ a second, no field, and the film and the charge unchanged. An error of 0.2 eV is 1.5 powers of ten at 400 °C.", "100 °C": {"r²SCAN": -7.1, "r²SCAN+rVV10": -6.6, "PBEsol": -5.1, "HSE06": -8.1, "DD-PBE0": -7.9, "r²SCAN's_slowest_and_fastest_cells": [-12.4, 1.2]}, "400 °C": {"r²SCAN": 1.8, "r²SCAN+rVV10": 2.1, "PBEsol": 3.0, "HSE06": 1.3, "DD-PBE0": 1.4, "r²SCAN's_slowest_and_fastest_cells": [-1.1, 6.5]}}, "by_cell": {"cell 1": {"search": "6 paths that a learned potential proposed, 137 pulls (9 of them drawing together atoms of the film that had lost a bond) and 4 bands met 107 sites and 26 converged saddles, in 10,577 force calls, of which the last 4,055 gained little or nothing.", "barrier_eV": {"r²SCAN": 1.88, "r²SCAN+rVV10": 1.87, "PBEsol": 1.69, "HSE06": 1.89, "DD-PBE0": 1.9}, "r²SCAN": {"lowest_site": {"film's_bonds_changed": {"broken": {"Si–C": 1}}, "neighbours_Å": "C 2.28, Si 2.68", "guest's_Bader_charge_e": 0.31, "cell's_moment_μB": 1.0, "guest's_Hirshfeld_moment_μB": 0.81, "highest_filled_level": {"over_the_film's_valence_edge_eV": 2.22, "share_on_the_guest": 0.68}, "lowest_empty_level": {"over_the_film's_valence_edge_eV": 3.94, "share_on_the_guest": 0.62}, "film's_strain_energy_eV": 4.21, "atoms_within_3.6_Å_of_the_guest_xyz": "C -0.01 -0.87 2.10; Si 2.19 -1.36 -0.74; H -0.95 -0.61 2.57; H 0.83 -0.45 2.66; H 0.10 -1.95 2.05; H -2.56 -1.82 1.07; H -3.35 0.45 0.40; H 2.60 0.69 2.11; H 1.36 2.84 -1.56; H -1.10 -1.31 -3.13; H -0.20 1.81 3.07"}, "highest_top": {"distance_from_the_lowest_site_Å": 0.9, "film's_bonds_changed_since_then": {"made": {"Si–C": 1}}, "neighbours_Å": "C 2.54, Si 2.92", "guest's_Bader_charge_e": 0.11, "cell's_moment_μB": 1.0, "guest's_Hirshfeld_moment_μB": 0.8, "highest_filled_level": {"over_the_film's_valence_edge_eV": 3.18, "share_on_the_guest": 0.56}, "lowest_empty_level": {"over_the_film's_valence_edge_eV": 4.02, "share_on_the_guest": 0.6}, "film's_strain_energy_eV": 1.54, "atoms_within_3.6_Å_of_the_guest_xyz": "H 0.49 -0.93 2.26; C 0.79 -1.78 1.64; Si 2.18 -1.94 0.09; H -0.02 -2.50 1.60; H -1.83 1.58 -1.83; H 1.62 2.34 -1.14; H -0.27 1.79 -2.67; H 1.69 -1.55 -2.33; H -1.21 -1.91 -2.42; C 2.57 -1.50 -1.69; C -1.32 1.51 -2.79; H -1.36 0.47 -3.13; H 2.96 -0.49 -1.73; H -3.32 0.05 1.12; H 1.63 -2.20 2.20"}, "hops": [{"top_eV": 1.88, "neighbours_at_the_top_Å": "C 2.54, Si 2.92", "next_site_eV": 0.32, "neighbours_there_Å": "none (the nearest is H at 2.93)", "guest_moves_Å": 2.0, "film's_largest_move_Å": 3.3, "lesser_sites_passed": 1}, {"top_eV": 0.41, "neighbours_at_the_top_Å": "none (the nearest is H at 2.87)", "next_site_eV": 0.22, "neighbours_there_Å": "none (the nearest is H at 3.00)", "guest_moves_Å": 4.4, "film's_largest_move_Å": 3.0, "lesser_sites_passed": 2}, {"top_eV": 1.2, "neighbours_at_the_top_Å": "O 2.62", "next_site_eV": 1.03, "neighbours_there_Å": "H 2.32, O 2.54", "guest_moves_Å": 2.3, "film's_largest_move_Å": 2.7, "lesser_sites_passed": 1}, {"top_eV": 1.06, "top_is": "the highest point of a pull or a band, as no saddle converged", "neighbours_at_the_top_Å": "none (the nearest is H at 2.71)", "next_site_eV": 0.52, "neighbours_there_Å": "none (the nearest is H at 2.83)", "guest_moves_Å": 5.9, "film's_largest_move_Å": 1.7, "lesser_sites_passed": 1}], "film's_bonds_changed_at_the_end": {"made": {"Si–C": 1}}, "lasting_change_in_the_film_eV": 0.2}}, "cell 2": {"search": "4 paths that a learned potential proposed, 312 pulls (6 of them drawing together atoms of the film that had lost a bond) and 15 bands met 178 sites and 23 converged saddles, in 18,732 force calls, of which the last 3,635 gained little or nothing.", "barrier_eV": {"r²SCAN": 1.71, "r²SCAN+rVV10": 1.67, "PBEsol": 1.58, "HSE06": 1.76, "DD-PBE0": 1.82}, "r²SCAN": {"lowest_site": {"film's_bonds_changed": {"broken": {"Si–C": 1}}, "neighbours_Å": "C 2.29, Si 2.65", "guest's_Bader_charge_e": 0.39, "cell's_moment_μB": 1.0, "guest's_Hirshfeld_moment_μB": 0.8, "highest_filled_level": {"over_the_film's_valence_edge_eV": 2.28, "share_on_the_guest": 0.66}, "lowest_empty_level": {"over_the_film's_valence_edge_eV": 4.01, "share_on_the_guest": 0.61}, "film's_strain_energy_eV": 4.2, "atoms_within_3.6_Å_of_the_guest_xyz": "C 0.10 0.37 2.26; Si -1.94 -1.74 0.51; H 0.95 1.01 2.46; H -0.82 0.86 2.57; H 0.20 -0.58 2.78; H 2.36 -1.90 1.39; O 1.26 2.30 -2.08; H -1.14 -0.86 -3.05; H -1.29 3.07 -0.51; H 1.07 -3.04 1.02; O -1.29 -2.98 1.37; O 3.17 0.56 -1.58"}, "highest_top": {"distance_from_the_lowest_site_Å": 0.5, "film's_bonds_changed_since_then": {"made": {"Si–C": 1}}, "neighbours_Å": "Si 3.02", "guest's_Bader_charge_e": 0.18, "cell's_moment_μB": 1.0, "guest's_Hirshfeld_moment_μB": 0.81, "highest_filled_level": {"over_the_film's_valence_edge_eV": 3.24, "share_on_the_guest": 0.58}, "lowest_empty_level": {"over_the_film's_valence_edge_eV": 4.19, "share_on_the_guest": 0.61}, "film's_strain_energy_eV": 1.54, "atoms_within_3.6_Å_of_the_guest_xyz": "H -0.43 -0.59 2.44; C -1.47 -0.72 2.11; O 0.79 1.68 -2.07; H -1.98 0.24 2.16; Si -2.20 -1.94 0.72; H -1.78 2.60 -0.53; H 1.96 -2.22 1.34; O 2.84 0.13 -1.67; O -2.36 -2.48 -0.84; H -1.31 -0.93 -3.21"}, "hops": [{"top_eV": 1.71, "neighbours_at_the_top_Å": "Si 3.02", "next_site_eV": 0.44, "neighbours_there_Å": "none (the nearest is H at 2.89)", "guest_moves_Å": 2.0, "film's_largest_move_Å": 4.0, "lesser_sites_passed": 2}, {"top_eV": 0.61, "top_is": "the highest point of a pull or a band, as no saddle converged", "neighbours_at_the_top_Å": "none (the nearest is H at 2.83)", "next_site_eV": 0.11, "neighbours_there_Å": "none (the nearest is H at 2.87)", "guest_moves_Å": 0.9, "film's_largest_move_Å": 3.7, "lesser_sites_passed": 1}, {"top_eV": 1.25, "neighbours_at_the_top_Å": "none (the nearest is H at 2.63)", "next_site_eV": 0.61, "neighbours_there_Å": "none (the nearest is H at 2.80)", "guest_moves_Å": 6.2, "film's_largest_move_Å": 2.4}, {"top_eV": 0.89, "neighbours_at_the_top_Å": "none (the nearest is H at 2.55)", "next_site_eV": 0.49, "neighbours_there_Å": "none (the nearest is H at 2.89)", "guest_moves_Å": 5.0, "film's_largest_move_Å": 2.3, "lesser_sites_passed": 3}], "film's_bonds_changed_at_the_end": {"made": {"Si–C": 1}}, "lasting_change_in_the_film_eV": 0.04}}, "cell 3": {"search": "132 pulls and 7 bands met 72 sites and 17 converged saddles, in 9,761 force calls, of which the last 3,661 gained little or nothing.", "barrier_eV": {"r²SCAN": 0.87, "r²SCAN+rVV10": 0.8, "PBEsol": 0.76, "HSE06": 1.03, "DD-PBE0": 0.93}, "r²SCAN": {"lowest_site": {"film's_bonds_changed": "none", "neighbours_Å": "none (the nearest is H at 3.05)", "guest's_Bader_charge_e": 0.11, "cell's_moment_μB": 3.0, "guest's_Hirshfeld_moment_μB": 2.46, "highest_filled_level": {"over_the_film's_valence_edge_eV": 1.9, "share_on_the_guest": 0.69}, "lowest_empty_level": {"over_the_film's_valence_edge_eV": 4.13, "share_on_the_guest": 0.61}, "film's_strain_energy_eV": 0.05, "atoms_within_3.6_Å_of_the_guest_xyz": "H 0.14 2.66 1.48; H 1.70 -2.22 1.31; H -2.78 -1.34 0.59; H 1.87 -1.28 -2.25; H -0.36 2.36 -2.20; H -0.75 0.57 3.12; H 3.14 0.68 0.85; O -2.54 0.08 -2.42; H 0.89 -3.43 0.29"}, "highest_top": {"distance_from_the_lowest_site_Å": 8.6, "film's_bonds_changed_since_then": "none", "neighbours_Å": "none (the nearest is H at 2.91)", "guest's_Bader_charge_e": 0.13, "cell's_moment_μB": 3.0, "guest's_Hirshfeld_moment_μB": 2.36, "highest_filled_level": {"over_the_film's_valence_edge_eV": 2.86, "share_on_the_guest": 0.66}, "lowest_empty_level": {"over_the_film's_valence_edge_eV": 4.72, "share_on_the_guest": 0.65}, "film's_strain_energy_eV": 0.61, "atoms_within_3.6_Å_of_the_guest_xyz": "H 0.44 1.81 -2.24; H -2.79 0.82 0.44; O 2.71 0.05 1.49; H -0.56 -1.26 -2.82; H 1.70 -1.49 -2.21; H -1.83 -0.05 -2.76; H 0.69 -2.02 2.73; O -2.80 -2.01 -0.59; O -1.12 0.03 3.34; O 3.30 0.95 -0.90"}, "hops": [{"top_eV": 0.72, "neighbours_at_the_top_Å": "none (the nearest is H at 2.78)", "next_site_eV": 0.2, "neighbours_there_Å": "none (the nearest is H at 2.94)", "guest_moves_Å": 6.8, "film's_largest_move_Å": 1.9, "lesser_sites_passed": 4}, {"top_eV": 0.87, "neighbours_at_the_top_Å": "none (the nearest is H at 2.91)", "next_site_eV": 0.65, "neighbours_there_Å": "none (the nearest is H at 3.04)", "guest_moves_Å": 5.2, "film's_largest_move_Å": 3.9, "lesser_sites_passed": 1}], "film's_bonds_changed_at_the_end": "none", "lasting_change_in_the_film_eV": 0.0}}}, "run_times": ["further relaxations at one charge, in r²SCAN at the searches' cutoff, in our DFT code, 3 runs (144 atoms): 173 to 236 s each on one H100.", "a stretch of the search for hops, in r²SCAN at the searches' cutoff, in our DFT code, 6 runs (144 atoms): 577 to 3,893 s each on one H100.", "searches for saddles and their ends with a learned potential, and not DFT, 4 runs (144 atoms): 668 to 873 s each on one shared H100.", "saddles from proposed paths, in r²SCAN at the searches' cutoff, in our DFT code, 2 runs (144 atoms): 229 to 393 s each on one H100.", "single points in r²SCAN, with the search for lower states, in our DFT code, 10 runs (143 to 144 atoms): 72 to 1,215 s each on 8 vCPUs (AMD EPYC, AMD EPYC 9755, Intel Xeon, Intel Xeon 6975P-C).", "single points in r²SCAN, then r²SCAN+rVV10, then PBEsol, with the search for lower states, in our DFT code, 7 runs (144 atoms): 205 to 812 s each on 8 vCPUs (AMD EPYC, AMD EPYC 9755, Intel Xeon).", "single points in HSE06, then DD-PBE0, with the search for lower states, in our DFT code, 7 runs (144 atoms): 23 to 40 s each on one H100.", "relaxations of the film with the guest taken out, in r²SCAN at the searches' cutoff, in our DFT code, 3 runs (143 atoms): 325 to 584 s each on 4 vCPUs (AMD EPYC 9755, Intel Xeon).", "bands that could complete a lower chain, in r²SCAN at the searches' cutoff, in our DFT code (144 atoms): 81 s on one H100."]}